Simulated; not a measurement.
{"formula": "Ru2As3P", "space_group": "Pm", "property": "large polarons", "method": {"name": "r²SCAN, by Fröhlich's model and Feynman's solution of it, from the band masses, the Born charges and the vibrations at Γ", "program": "dft", "known_error": "In our tests on six simple semiconductors and halides, the electrons' coupling lay within 20% of the value that follows from measurements in five (listed by Devreese, arXiv:cond-mat/0004497) and was half of it in CuCl (whose measured phonon we took from memory), and holes, edges of d or f bands and compounds of Pb, Bi or Po weren't tested."}, "notes": ["Spin–orbit coupling is left out. Where an edge is made of the levels of As, other than s levels, it can change that carrier's mass severalfold, and the other values change with the mass.", "Masses are in electron masses, at the polar phonons' energy from each band edge, and α is the Fröhlich coupling. The model leaves out short-range forces, which can trap a carrier whatever its α.", "Here k is in the reciprocal vectors of the cell that is given."], "caution": "Some of these results are doubtful; see the notes after them.", "values": {"electron_frohlich_coupling": 0.342, "electron_polaron_binding_meV": 13, "electron_polaron_mass_m_e": 0.8, "hole_frohlich_coupling": 0.209, "hole_polaron_binding_meV": 7.8, "hole_polaron_mass_m_e": 0.29, "mean_longitudinal_polar_phonon_meV": 37}, "structure": {"cell": {"a": 5.358, "b": 2.974, "c": 6.131, "beta": 90.84}, "sites": [["Ru", "1a", 0, 0, 0], ["Ru", "1b", 0.482, 0.5, 0.4851], ["As", "1a", 0.1577, 0, 0.6285], ["As", "1a", 0.8163, 0, 0.3608], ["As", "1b", 0.6494, 0.5, 0.8681], ["P", "1b", 0.3142, 0.5, 0.1279]], "relaxed_in": "r²SCAN", "starting_structure": "a calculated one from the Open Quantum Materials Database"}, "ground_state": {"method": "r²SCAN", "program": "dft", "energy_above_hull_meV_per_atom": 12, "magnetic_order": "none"}, "notes_on_the_results": {"notes": ["ε∞ is 19.30 and ε₀ is 31.1, and 1/ε∞ − 1/ε₀, as a mean over directions, is 0.0199. The longitudinal polar modes that screen most lie between 26 and 47 meV.", "Electrons, at a point near k = (0, 0.25, 0): the conductivity mass is 0.75, and α uses ⟨√m⟩² = 0.83. Summed over the polar modes, α is 0.34, and with a mean phonon of 37 meV the length √(ħ/2mω) is 11.1 Å. The polaron is bound by 12.7 meV, and its mass is 0.80. With the band's anisotropy, the coupling is taken to add to the polaron's mass as α = 0.40 would in a round band. By direction and band, the masses run from about 0.43 to 2.3 or more, so one mass stands for them only roughly.", "Holes, at a point near k = (0.5, 0.15, −0.5): the conductivity mass is 0.28, and α uses ⟨√m⟩² = 0.29. Summed over the polar modes, α is 0.21, and with a mean phonon of 37 meV the length √(ħ/2mω) is 18.7 Å. The polaron is bound by 7.8 meV, and its mass is 0.29. Another valley at the zone-boundary point k = (0, 0.5, 0.5), 0.11 eV further from the gap, is left out.", "With so narrow a calculated gap, ε∞ and a light band's mass can be far off, and the polarons' values with them.", "The remaining notes are on the crystal's structure and ground state.", "In r²SCAN, a gap as narrow as this crystal's is often half the real one, or less."]}, "run_times": {"this_property": ["r²SCAN DFPT Γ-point phonons, permittivity and Born charges with their ground state (6 atoms, 216 k-points, 900-point k-mesh for the density and further k-points of its own for the field's response): 78 s on 16 vCPUs (AMD EPYC).", "r²SCAN single point with band energies, 5 runs (6 atoms, 216 k-points): from 8 s (bands at 1 k-point) to 17 s (bands at 197 k-points) on 4 vCPUs (AMD EPYC), summing to 59 s.", "r²SCAN single point with band energies (6 atoms, 216 k-points, bands at 393 k-points): 11 s on 16 vCPUs (AMD EPYC).", "Together these used 28 vCPU-minutes."]}}